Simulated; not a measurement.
{"formula": "C16H26B2N2O8", "space_group": "P1", "property": "effective masses", "method": {"name": "r²SCAN+rVV10 without spin–orbit coupling or phonons, as the bare bands' conductivity masses, averaged over each edge's carriers at 300 K", "program": "The DFT code and BoltzTraP2 26.3.1"}, "notes": ["A carrier's mass is the harmonic mean over directions.", "The distance to the next band is the least at one k-point, among the states within 0.1 eV of the edge.", "A density-of-states mass gives the effective density of states at 300 K, and can lie under the conductivity mass where a band isn't parabolic.", "Values are capped at 50 mₑ. A heavier mass is only rough, and the interpolation's noise can make it far too light.", "Coordinates of k are in the reciprocal axes of the conventional cell.", "The remaining notes are on the crystal's structure and ground state.", "In a crystal of molecules, the gap in r²SCAN+rVV10 was typically 35 to 45% narrower than by G₀W₀ in our tests."], "values": {"electron_mass_mₑ": 27, "electron_masses_by_direction_mₑ": {"at 4° from a": 10, "at 13° from b": "over 50", "at 13° from the normal to the ab plane": "over 50"}, "electron_density_of_states_mass_mₑ": 15, "effective_density_of_conduction_states_at_300_K_per_cm3": 1.5e+21, "conduction_bottom_at": "zone-boundary point k = (0, 0.5, 0.5)", "distance_to_the_next_conduction_band_eV": 0.69, "hole_mass_mₑ": 16, "hole_masses_by_direction_mₑ": {"along [10−1]": 7.3, "at 3° from b": 20, "at 25° from [101]": "over 50"}, "hole_density_of_states_mass_mₑ": 11, "effective_density_of_valence_states_at_300_K_per_cm3": 9.2e+20, "valence_top_at": "zone-boundary point k = (0, 0.5, 0.5)", "distance_to_the_next_valence_band_eV": 0.04}, "structure": {"cell": {"a": 6.709, "b": 7.265, "c": 9.819, "alpha": 81.24, "beta": 71.98, "gamma": 82.06}, "sites": [["C", "1a", 0, 0, 0], ["C", "1a", 0.0092, 0.2706, 0.4294], ["C", "1a", 0.0443, 0.8957, 0.1214], ["C", "1a", 0.1597, 0.0687, 0.8831], ["C", "1a", 0.1795, 0.589, 0.8274], ["C", "1a", 0.1835, 0.3794, 0.3241], ["C", "1a", 0.1857, 0.727, 0.6912], ["C", "1a", 0.2229, 0.3605, 0.1644], ["C", "1a", 0.2555, 0.8639, 0.1203], ["C", "1a", 0.3716, 0.0281, 0.8785], ["C", "1a", 0.3871, 0.6982, 0.5691], ["C", "1a", 0.4159, 0.9243, 0], ["C", "1a", 0.4608, 0.3681, 0.1004], ["C", "1a", 0.5459, 0.2551, 0.2176], ["C", "1a", 0.9038, 0.5288, 0.7405], ["C", "1a", 0.9533, 0.5353, 0.8805], ["H", "1a", 0.0296, 0.6995, 0.5414], ["H", "1a", 0.1214, 0.1498, 0.7905], ["H", "1a", 0.1454, 0.5257, 0.3435], ["H", "1a", 0.1312, 0.4725, 0.1166], ["H", "1a", 0.1702, 0.8711, 0.7139], ["H", "1a", 0.178, 0.2267, 0.1516], ["H", "1a", 0.2234, 0.6546, 0.9052], ["H", "1a", 0.29, 0.4656, 0.7992], ["H", "1a", 0.2942, 0.7895, 0.2149], ["H", "1a", 0.3647, 0.211, 0.4395], ["H", "1a", 0.4382, 0.4253, 0.3881], ["H", "1a", 0.5013, 0.5125, 0.0828], ["H", "1a", 0.5237, 0.3079, -0.0014], ["H", "1a", 0.5777, 0.8912, 0.0016], ["H", "1a", 0.5388, 0.1057, 0.2194], ["H", "1a", 0.5756, 0.7343, 0.3104], ["H", "1a", 0.6297, 0.2465, 0.5519], ["H", "1a", 0.7028, 0.2807, 0.2158], ["H", "1a", 0.7379, 0.5366, 0.7472], ["H", "1a", 0.7598, 0.741, 0.4612], ["H", "1a", 0.866, 0.0902, 0.6535], ["H", "1a", 0.8472, 0.6428, 0.9413], ["H", "1a", 0.8385, 0.0269, 0.9964], ["H", "1a", 0.883, 0.8146, 0.6784], ["H", "1a", 0.938, 0.4015, 0.9485], ["H", "1a", 0.9898, 0.4083, 0.6866], ["B", "1a", 0.5522, 0.0944, 0.7417], ["B", "1a", 0.8639, 0.8147, 0.2517], ["O", "1a", 0.0609, 0.1535, 0.5247], ["O", "1a", 0.3728, 0.6556, 0.4525], ["O", "1a", 0.5025, 0.2121, 0.6324], ["O", "1a", 0.5515, 0.722, 0.5957], ["O", "1a", 0.6828, 0.7874, 0.2249], ["O", "1a", 0.7564, 0.0352, 0.7401], ["O", "1a", 0.8294, 0.3119, 0.4145], ["O", "1a", 0.8926, 0.7749, 0.385], ["N", "1a", 0.391, 0.3153, 0.354], ["N", "1a", 0.9932, 0.7013, 0.6511]], "relaxed_in": "r²SCAN+rVV10", "starting_structure": "a measured one from the Crystallography Open Database"}, "ground_state": {"method": "r²SCAN+rVV10", "program": "dft", "energy_above_hull_meV_per_atom": 142, "magnetic_order": "none"}, "notes_on_the_results": {"notes": ["Electrons, whose edge lies at the zone-boundary point k = (0, 0.5, 0.5): 10.4 mₑ at 4° from a, 120 at 13° from b and 180 at 13° from the normal to the ab plane, with a harmonic mean of 27.2. Their density-of-states mass, with all bands and valleys, is 15.5 mₑ. At the edge's own wavevector, the next band lies 0.74 eV higher. Among the states within 0.1 eV of the edge, that vertical distance falls to about 0.69 eV.", "Holes, whose edge lies at the zone-boundary point k = (0, 0.5, 0.5): 7.30 mₑ along [10−1], 20.4 at 3° from b and 140 at 25° from [101], with a harmonic mean of 15.6. Their density-of-states mass, with all bands and valleys, is 11.1 mₑ. At the edge's own wavevector, the next band lies 0.15 eV lower. Among the states within 0.1 eV of the edge, that vertical distance falls to about 0.04 eV.", "The remaining notes are on the crystal's structure and ground state.", "Its volume ends 7% smaller than in the measured structure from which it began. The calculation leaves out thermal and zero-point expansion."], "on_the_method": {"known_error": "We have no test on crystals of molecules or on bands as narrow as its electrons' and holes', whose masses depend strongly on the functional, and whose real carriers often hop as small polarons."}}, "run_times": {"this_property": ["r²SCAN+rVV10 single point with band energies, 5 runs (54 atoms, 24 k-points): from 6 s (bands at 1 k-point) to 1.9 min (bands at 261 k-points) on 16 vCPUs, summing to 4.8 min.", "BoltzTraP2, band interpolation and Boltzmann transport (54 atoms, 7 bands, 287 irreducible k-points): 3 s on 4 vCPUs (AMD EPYC).", "Together these used 76 vCPU-minutes."]}}